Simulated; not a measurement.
{"material": "amorphous Ta₀.₆Ge₀.₄O₂.₃ on GaN", "family": "amorphous insulators on GaN and silicon carbide", "design": {"channel": "GaN", "host": "Ta", "guest": "Ge", "share": 0.4, "nitrogen": 0}, "what": "one periodic stack of amorphous Ta₀.₆Ge₀.₄O₂.₃ and GaN(0001), with two interfaces", "formula": "Ga120Ta20Ge13H18N120O85", "method": "Quenched from the melt with the learned potential PET-MAD, and partly relaxed in r²SCAN with the channel's inner planes held. The barriers use this stack's line-up, HSE06 edges for the channel, and dielectric-dependent PBE0 edges for the vibrating glass. The channel is two mirrored halves, whose backs are capped with hydrogen and face each other across a gap.", "check_against_measurements": {"summary": "Barriers for holes were compared with 18 photoemission values from three groups, mostly of simple oxides on GaN. A change of insulator within one group's values was 0.63 eV off, against 1.03 eV for predicting no change, but among the metal oxides alone it was hardly better than predicting no change. Barriers for electrons failed the same check (1.6 eV off, no better than no change), and oxynitrides, the interface's own dipole and the other properties are unchecked.", "properties": {"barrier for holes": {"bar": "missed, with an error in a change of 0.63 eV, where 0.5 was allowed and predicting no change gives 1.03", "least_change_taken_as_resolved": "0.65 eV"}}, "failed": {"barrier for electrons": "an error in a change of 1.63 eV, against a bar of 0.50 and 1.60 for predicting no change"}}, "known_limit": "Against 12 measured cases on GaN and SiC, ten of this method's conduction edges were within about 0.8 eV, as often high as low. MgO's was about 3 eV too low, and that of an oxide of Al and Ti 1.5 eV too high. So a change in the barrier for electrons between insulators was no better than predicting none.", "caveats": ["By our own rule, a cell is partly crystallised if its cations' strongest Bragg peak is over half a perfect crystal's. Glassy ones have 0.15 to 0.4 of it, and some lie between.", "The hybrid's gaps of these glasses can miss those of real films by about 2 eV either way. Silica's is 9.9 eV against a measured 8.9 (Afanas'ev and Stesmans, 2000), and MgO's barriers on GaN are 2.3 eV for holes and 0.1 for electrons, against a measured 1.2 and 2.8 (Supardan and colleagues, 2019)."], "against_photoemission": "This very pair wasn't compared. In the check's Ta₂O₅ on GaN, the insulator's conduction edge over the channel's valence edge is 0.78 eV above one group's measured value, and the barrier for holes is 0.44 eV above one group's measured value. This design may miss by another amount.", "quench_ps": 13.8, "partly_crystallised": false, "strongest_bragg_peak_of_the_cations": 0.247, "barriers_ev": {"electrons": 1.092, "holes": 2.012}, "r2scan_gap_at_one_k_point_ev": 2.411, "largest_force_left_ev_angstrom": 0.055, "structure_from_learned_potential": {"lattice_angstrom": [[9.567, 5.524, 0.0], [-9.567, 5.524, 0.0], [0.0, 0.0, 48.072]], "sites_fractional": [["Ga", 0.0229, 0.5039, 0.5835], ["Ga", 0.1654, 0.8433, 0.5807], ["Ga", 0.9957, 0.0055, 0.5824], ["Ga", 0.1771, 0.3526, 0.5872], ["Ga", 0.3192, 0.6563, 0.5848], ["Ga", 0.3286, 0.1868, 0.5855], ["Ga", 0.5036, 0.5135, 0.5828], ["Ga", 0.6645, 0.8359, 0.5852], ["Ga", 0.4864, 0.9868, 0.5835], ["Ga", 0.6697, 0.3348, 0.5821], ["Ga", 0.8364, 0.6668, 0.5833], ["Ga", 0.8342, 0.17, 0.5818], ["N", 0.1689, 0.6814, 0.5689], ["N", 0.3334, 0.0153, 0.5715], ["N", 0.1609, 0.1714, 0.5704], ["N", 0.338, 0.5042, 0.5683], ["N", 0.4945, 0.8249, 0.5707], ["N", 0.503, 0.3413, 0.5715], ["N", 0.6741, 0.6749, 0.5706], ["N", 0.8277, 0.0004, 0.5699], ["N", 0.6585, 0.1593, 0.5714], ["N", 0.8432, 0.5006, 0.5716], ["N", 0.9974, 0.838, 0.5693], ["N", 0.0, 0.3303, 0.5695], ["Ga", 0.1675, 0.6681, 0.5291], ["Ga", 0.3338, 0.0031, 0.5301], ["Ga", 0.1661, 0.168, 0.5302], ["Ga", 0.3328, 0.4999, 0.5293], ["Ga", 0.4991, 0.8308, 0.5302], ["Ga", 0.4993, 0.3341, 0.5302], ["Ga", 0.6675, 0.6682, 0.53], ["Ga", 0.8323, 0.9994, 0.5296], ["Ga", 0.6654, 0.1649, 0.53], ["Ga", 0.836, 0.5007, 0.5302], ["Ga", 0.9994, 0.8339, 0.5292], ["Ga", 0.0013, 0.333, 0.5296], ["N", 0.0, 0.5, 0.5163], ["N", 0.1667, 0.8333, 0.5163], ["N", 0.0, 0.0, 0.5163], ["N", 0.1667, 0.3333, 0.5163], ["N", 0.3333, 0.6667, 0.5163], ["N", 0.3333, 0.1667, 0.5163], ["N", 0.5, 0.5, 0.5163], ["N", 0.6667, 0.8333, 0.5163], ["N", 0.5, 0.0, 0.5163], ["N", 0.6667, 0.3333, 0.5163], ["N", 0.8333, 0.6667, 0.5163], ["N", 0.8333, 0.1667, 0.5163], ["Ga", 0.0, 0.5, 0.4756], ["Ga", 0.1667, 0.8333, 0.4756], ["Ga", 0.0, 0.0, 0.4756], ["Ga", 0.1667, 0.3333, 0.4756], ["Ga", 0.3333, 0.6667, 0.4756], ["Ga", 0.3333, 0.1667, 0.4756], ["Ga", 0.5, 0.5, 0.4756], ["Ga", 0.6667, 0.8333, 0.4756], ["Ga", 0.5, 0.0, 0.4756], ["Ga", 0.6667, 0.3333, 0.4756], ["Ga", 0.8333, 0.6667, 0.4756], ["Ga", 0.8333, 0.1667, 0.4756], ["N", 0.1667, 0.6667, 0.4623], ["N", 0.3333, 1.0, 0.4623], ["N", 0.1667, 0.1667, 0.4623], ["N", 0.3333, 0.5, 0.4623], ["N", 0.5, 0.8333, 0.4623], ["N", 0.5, 0.3333, 0.4623], ["N", 0.6667, 0.6667, 0.4623], ["N", 0.8333, 1.0, 0.4623], ["N", 0.6667, 0.1667, 0.4623], ["N", 0.8333, 0.5, 0.4623], ["N", 0.0, 0.8333, 0.4623], ["N", 1.0, 0.3333, 0.4623], ["Ga", 0.1667, 0.6667, 0.4216], ["Ga", 0.3333, 1.0, 0.4216], ["Ga", 0.1667, 0.1667, 0.4216], ["Ga", 0.3333, 0.5, 0.4216], ["Ga", 0.5, 0.8333, 0.4216], ["Ga", 0.5, 0.3333, 0.4216], ["Ga", 0.6667, 0.6667, 0.4216], ["Ga", 0.8333, 1.0, 0.4216], ["Ga", 0.6667, 0.1667, 0.4216], ["Ga", 0.8333, 0.5, 0.4216], ["Ga", 0.0, 0.8333, 0.4216], ["Ga", 1.0, 0.3333, 0.4216], ["N", 0.0, 0.5, 0.4083], ["N", 0.1667, 0.8333, 0.4083], ["N", 0.0, 0.0, 0.4083], ["N", 0.1667, 0.3333, 0.4083], ["N", 0.3333, 0.6667, 0.4083], ["N", 0.3333, 0.1667, 0.4083], ["N", 0.5, 0.5, 0.4083], ["N", 0.6667, 0.8333, 0.4083], ["N", 0.5, 0.0, 0.4083], ["N", 0.6667, 0.3333, 0.4083], ["N", 0.8333, 0.6667, 0.4083], ["N", 0.8333, 0.1667, 0.4083], ["Ga", 0.0, 0.5, 0.3675], ["Ga", 0.1667, 0.8333, 0.3675], ["Ga", 0.0, 0.0, 0.3675], ["Ga", 0.1667, 0.3333, 0.3675], ["Ga", 0.3333, 0.6667, 0.3675], ["Ga", 0.3333, 0.1667, 0.3675], ["Ga", 0.5, 0.5, 0.3675], ["Ga", 0.6667, 0.8333, 0.3675], ["Ga", 0.5, 0.0, 0.3675], ["Ga", 0.6667, 0.3333, 0.3675], ["Ga", 0.8333, 0.6667, 0.3675], ["Ga", 0.8333, 0.1667, 0.3675], ["N", 0.1667, 0.6667, 0.3542], ["N", 0.3333, 1.0, 0.3542], ["N", 0.1667, 0.1667, 0.3542], ["N", 0.3333, 0.5, 0.3542], ["N", 0.5, 0.8333, 0.3542], ["N", 0.5, 0.3333, 0.3542], ["N", 0.6667, 0.6667, 0.3542], ["N", 0.8333, 1.0, 0.3542], ["N", 0.6667, 0.1667, 0.3542], ["N", 0.8333, 0.5, 0.3542], ["N", 0.0, 0.8333, 0.3542], ["N", 1.0, 0.3333, 0.3542], ["H", 0.3333, 1.0, 0.333], ["H", 0.1667, 0.1667, 0.333], ["H", 0.3333, 0.5, 0.333], ["H", 0.5, 0.8333, 0.333], ["H", 0.6667, 0.6667, 0.333], ["H", 0.6667, 0.1667, 0.333], ["H", 0.8333, 0.5, 0.333], ["H", 0.0, 0.8333, 0.333], ["H", 1.0, 0.3333, 0.333], ["Ga", 0.9975, 0.5013, 0.0006], ["Ga", 0.1764, 0.836, 0.0003], ["Ga", 0.0043, 0.0045, 0.9984], ["Ga", 0.1687, 0.3339, 0.0006], ["Ga", 0.3298, 0.668, 0.9984], ["Ga", 0.34, 0.1715, 0.0045], ["Ga", 0.5034, 0.5056, 0.0019], ["Ga", 0.6696, 0.8399, 0.0004], ["Ga", 0.5004, 0.0084, 0.9996], ["Ga", 0.6653, 0.336, 0.9994], ["Ga", 0.8352, 0.6762, 0.0001], ["Ga", 0.8331, 0.1711, 0.999], ["N", 0.1646, 0.6639, 0.0137], ["N", 0.3357, 0.0022, 0.0153], ["N", 0.1683, 0.1687, 0.0134], ["N", 0.3319, 0.5025, 0.0134], ["N", 0.4976, 0.836, 0.0118], ["N", 0.5058, 0.3418, 0.0151], ["N", 0.6684, 0.6739, 0.0143], ["N", 0.84, 0.0072, 0.0132], ["N", 0.6696, 0.1727, 0.014], ["N", 0.8316, 0.5063, 0.0129], ["N", 0.0094, 0.8404, 0.0123], ["N", 0.0023, 0.3349, 0.0126], ["Ga", 0.1666, 0.666, 0.0539], ["Ga", 0.3339, 0.9993, 0.0549], ["Ga", 0.1659, 0.1664, 0.0542], ["Ga", 0.3329, 0.5006, 0.0539], ["Ga", 0.4993, 0.8335, 0.0531], ["Ga", 0.5021, 0.3351, 0.0549], ["Ga", 0.6672, 0.6679, 0.0543], ["Ga", 0.8347, 0.0015, 0.0536], ["Ga", 0.6671, 0.1675, 0.0539], ["Ga", 0.8325, 0.5007, 0.0535], ["Ga", 0.0019, 0.8347, 0.0534], ["Ga", 0.9999, 0.3331, 0.0536], ["N", 0.0, 0.5, 0.0673], ["N", 0.1667, 0.8333, 0.0673], ["N", 0.0, 0.0, 0.0673], ["N", 0.1667, 0.3333, 0.0673], ["N", 0.3333, 0.6667, 0.0673], ["N", 0.3333, 0.1667, 0.0673], ["N", 0.5, 0.5, 0.0673], ["N", 0.6667, 0.8333, 0.0673], ["N", 0.5, 0.0, 0.0673], ["N", 0.6667, 0.3333, 0.0673], ["N", 0.8333, 0.6667, 0.0673], ["N", 0.8333, 0.1667, 0.0673], ["Ga", 0.0, 0.5, 0.1081], ["Ga", 0.1667, 0.8333, 0.1081], ["Ga", 0.0, 0.0, 0.1081], ["Ga", 0.1667, 0.3333, 0.1081], ["Ga", 0.3333, 0.6667, 0.1081], ["Ga", 0.3333, 0.1667, 0.1081], ["Ga", 0.5, 0.5, 0.1081], ["Ga", 0.6667, 0.8333, 0.1081], ["Ga", 0.5, 0.0, 0.1081], ["Ga", 0.6667, 0.3333, 0.1081], ["Ga", 0.8333, 0.6667, 0.1081], ["Ga", 0.8333, 0.1667, 0.1081], ["N", 0.1667, 0.6667, 0.1214], ["N", 0.3333, 1.0, 0.1214], ["N", 0.1667, 0.1667, 0.1214], ["N", 0.3333, 0.5, 0.1214], ["N", 0.5, 0.8333, 0.1214], ["N", 0.5, 0.3333, 0.1214], ["N", 0.6667, 0.6667, 0.1214], ["N", 0.8333, 1.0, 0.1214], ["N", 0.6667, 0.1667, 0.1214], ["N", 0.8333, 0.5, 0.1214], ["N", 0.0, 0.8333, 0.1214], ["N", 1.0, 0.3333, 0.1214], ["Ga", 0.1667, 0.6667, 0.1621], ["Ga", 0.3333, 1.0, 0.1621], ["Ga", 0.1667, 0.1667, 0.1621], ["Ga", 0.3333, 0.5, 0.1621], ["Ga", 0.5, 0.8333, 0.1621], ["Ga", 0.5, 0.3333, 0.1621], ["Ga", 0.6667, 0.6667, 0.1621], ["Ga", 0.8333, 1.0, 0.1621], ["Ga", 0.6667, 0.1667, 0.1621], ["Ga", 0.8333, 0.5, 0.1621], ["Ga", 0.0, 0.8333, 0.1621], ["Ga", 1.0, 0.3333, 0.1621], ["N", 0.0, 0.5, 0.1754], ["N", 0.1667, 0.8333, 0.1754], ["N", 0.0, 0.0, 0.1754], ["N", 0.1667, 0.3333, 0.1754], ["N", 0.3333, 0.6667, 0.1754], ["N", 0.3333, 0.1667, 0.1754], ["N", 0.5, 0.5, 0.1754], ["N", 0.6667, 0.8333, 0.1754], ["N", 0.5, 0.0, 0.1754], ["N", 0.6667, 0.3333, 0.1754], ["N", 0.8333, 0.6667, 0.1754], ["N", 0.8333, 0.1667, 0.1754], ["Ga", 0.0, 0.5, 0.2161], ["Ga", 0.1667, 0.8333, 0.2161], ["Ga", 0.0, 0.0, 0.2161], ["Ga", 0.1667, 0.3333, 0.2161], ["Ga", 0.3333, 0.6667, 0.2161], ["Ga", 0.3333, 0.1667, 0.2161], ["Ga", 0.5, 0.5, 0.2161], ["Ga", 0.6667, 0.8333, 0.2161], ["Ga", 0.5, 0.0, 0.2161], ["Ga", 0.6667, 0.3333, 0.2161], ["Ga", 0.8333, 0.6667, 0.2161], ["Ga", 0.8333, 0.1667, 0.2161], ["N", 0.1667, 0.6667, 0.2294], ["N", 0.3333, 1.0, 0.2294], ["N", 0.1667, 0.1667, 0.2294], ["N", 0.3333, 0.5, 0.2294], ["N", 0.5, 0.8333, 0.2294], ["N", 0.5, 0.3333, 0.2294], ["N", 0.6667, 0.6667, 0.2294], ["N", 0.8333, 1.0, 0.2294], ["N", 0.6667, 0.1667, 0.2294], ["N", 0.8333, 0.5, 0.2294], ["N", 0.0, 0.8333, 0.2294], ["N", 1.0, 0.3333, 0.2294], ["H", 0.3333, 1.0, 0.2506], ["H", 0.1667, 0.1667, 0.2506], ["H", 0.3333, 0.5, 0.2506], ["H", 0.5, 0.8333, 0.2506], ["H", 0.6667, 0.6667, 0.2506], ["H", 0.6667, 0.1667, 0.2506], ["H", 0.8333, 0.5, 0.2506], ["H", 0.0, 0.8333, 0.2506], ["H", 1.0, 0.3333, 0.2506], ["Ta", 0.3099, 0.8136, 0.9307], ["Ta", 0.7206, 0.3473, 0.7123], ["O", 0.3712, 0.4762, 0.9136], ["Ta", 0.0786, 0.142, 0.7622], ["O", 0.8137, 0.5419, 0.7203], ["O", 0.4984, 0.5211, 0.9643], ["O", 0.6006, 0.0877, 0.6531], ["O", 0.5284, 0.0541, 0.9628], ["O", 0.6677, 0.3317, 0.6201], ["O", 0.4301, 0.3731, 0.7959], ["O", 0.82, 0.0654, 0.6806], ["O", 0.279, 0.301, 0.6158], ["O", 0.9465, 0.6763, 0.8685], ["O", 0.7628, 0.8723, 0.7223], ["O", 0.3172, 0.6863, 0.9], ["O", 0.6738, 0.8899, 0.6231], ["Ge", 0.015, 0.2808, 0.8898], ["O", 0.8562, 0.6814, 0.6214], ["O", 0.7035, 0.421, 0.8065], ["O", 0.7715, 0.19, 0.8109], ["Ge", 0.7535, 0.0423, 0.7945], ["O", 0.2037, 0.5573, 0.7783], ["O", 0.1246, 0.7241, 0.916], ["O", 0.2505, 0.8303, 0.9664], ["Ta", 0.825, 0.3756, 0.9371], ["O", 0.3415, 0.56, 0.823], ["O", 0.0155, 0.1376, 0.7251], ["O", 0.6722, 0.6826, 0.9174], ["O", 0.5838, 0.3186, 0.7471], ["O", 0.5064, 0.865, 0.9288], ["Ta", 0.8137, 0.5546, 0.8427], ["O", 0.6904, 0.7697, 0.7698], ["Ta", 0.3308, 0.4754, 0.7902], ["O", 0.1474, 0.86, 0.6208], ["O", 0.0234, 0.98, 0.7824], ["Ge", 0.1386, 0.9045, 0.6892], ["O", 0.809, 0.9448, 0.8127], ["O", 0.5307, 0.2156, 0.698], ["O", 0.789, 0.9863, 0.9165], ["O", 0.3788, 0.0316, 0.7412], ["O", 0.2649, 0.8168, 0.791], ["Ge", 0.3159, 0.9362, 0.6384], ["O", 0.5741, 0.9345, 0.786], ["O", 0.2839, 0.1671, 0.9216], ["O", 0.1662, 0.4139, 0.8736], ["O", 0.5359, 0.3529, 0.9138], ["O", 0.8347, 0.5333, 0.9183], ["O", 0.4863, 0.5953, 0.8695], ["Ge", 0.1474, 0.1694, 0.9374], ["O", 0.3153, 0.4732, 0.6674], ["O", 0.8368, 0.7414, 0.965], ["O", 0.225, 0.4907, 0.7207], ["O", 0.8544, 0.1879, 0.6207], ["O", 0.617, 0.972, 0.7336], ["O", 0.9524, 0.8415, 0.9123], ["Ta", 0.4643, 0.1794, 0.9359], ["O", 0.0557, 0.1757, 0.9088], ["O", 0.1694, 0.5119, 0.6077], ["Ta", 0.5767, 0.7798, 0.7403], ["Ta", 0.4172, 0.9442, 0.7709], ["Ta", 0.5581, 0.5199, 0.898], ["O", 0.9598, 0.4778, 0.9633], ["O", 0.2619, 0.8715, 0.6725], ["Ta", 0.552, 0.3095, 0.7861], ["O", 0.2588, 0.1761, 0.7534], ["O", 0.8251, 0.3927, 0.8518], ["O", 0.5111, 0.6649, 0.7084], ["O", 0.9785, 0.9883, 0.6208], ["O", 0.0167, 0.0313, 0.9585], ["O", 0.4439, 0.595, 0.7624], ["O", 0.6607, 0.336, 0.9605], ["O", 0.3904, 0.1174, 0.6356], ["O", 0.7028, 0.8921, 0.9636], ["O", 0.9449, 0.3558, 0.9109], ["Ta", 0.3147, 0.5927, 0.8693], ["O", 0.075, 0.8357, 0.7218], ["Ge", 0.3495, 0.4996, 0.9483], ["O", 0.4763, 0.1173, 0.7927], ["O", 0.3786, 0.7778, 0.7434], ["Ge", 0.9803, 0.8427, 0.6331], ["Ge", 0.8935, 0.3002, 0.8356], ["O", 0.9916, 0.6324, 0.8165], ["Ta", 0.1509, 0.6265, 0.8135], ["O", 0.3079, 0.6272, 0.9592], ["Ge", 0.2232, 0.6122, 0.7434], ["Ta", 0.577, 0.2601, 0.6524], ["Ta", 0.8148, 0.063, 0.7204], ["Ge", 0.9662, 0.6942, 0.9045], ["O", 0.2424, 0.694, 0.8472], ["O", 0.3987, 0.3687, 0.7141], ["O", 0.9902, 0.8507, 0.6693], ["Ta", 0.373, 0.1873, 0.7219], ["O", 0.0512, 0.429, 0.8213], ["O", 0.3751, 0.1808, 0.9679], ["O", 0.2341, 0.085, 0.6959], ["O", 0.8032, 0.2463, 0.7223], ["O", 0.8177, 0.1877, 0.9608], ["O", 0.6612, 0.5076, 0.8666], ["Ge", 0.9608, 0.6751, 0.7371], ["Ta", 0.6698, 0.0322, 0.9372], ["O", 0.4019, 0.8801, 0.6168], ["O", 0.7876, 0.6909, 0.8213], ["Ta", 0.8173, 0.8459, 0.9363], ["O", 0.368, 0.9951, 0.9182], ["O", 0.1542, 0.3031, 0.7841], ["Ta", 0.8434, 0.8115, 0.7917], ["O", 0.9048, 0.711, 0.7676], ["O", 0.0603, 0.5934, 0.7387], ["O", 0.7536, 0.3676, 0.6743], ["O", 0.5, 0.5708, 0.6189], ["O", 0.9123, 0.1957, 0.8606], ["Ge", 0.3929, 0.4308, 0.6399], ["O", 0.4958, 0.3736, 0.6573], ["Ta", 0.7411, 0.0486, 0.6445], ["O", 0.8634, 0.0986, 0.7645], ["O", 0.1989, 0.3292, 0.9598], ["O", 0.66, 0.1853, 0.9193], ["Ge", 0.366, 0.498, 0.7021]]}, "structure_after_r2scan": {"lattice_angstrom": [[9.567, 5.524, 0.0], [-9.567, 5.524, 0.0], [0.0, 0.0, 48.072]], "sites_fractional": [["Ga", 0.0196, 0.5003, 0.5837], ["Ga", 0.1636, 0.8411, 0.5809], ["Ga", 0.9934, 0.0034, 0.5826], ["Ga", 0.1731, 0.35, 0.5863], ["Ga", 0.3175, 0.6567, 0.5858], ["Ga", 0.3271, 0.1854, 0.5846], ["Ga", 0.5036, 0.5085, 0.5832], ["Ga", 0.6637, 0.8325, 0.5837], ["Ga", 0.4843, 0.9823, 0.5836], ["Ga", 0.6669, 0.3294, 0.5825], ["Ga", 0.8342, 0.6634, 0.583], ["Ga", 0.8329, 0.1666, 0.5817], ["N", 0.1666, 0.6783, 0.5692], ["N", 0.3322, 0.013, 0.5719], ["N", 0.1577, 0.1704, 0.5702], ["N", 0.3385, 0.5032, 0.5692], ["N", 0.4933, 0.8227, 0.5703], ["N", 0.5033, 0.3386, 0.5709], ["N", 0.6719, 0.6707, 0.5704], ["N", 0.8271, 0.9981, 0.5693], ["N", 0.6572, 0.1552, 0.5713], ["N", 0.8402, 0.4965, 0.5719], ["N", 0.9961, 0.8366, 0.5695], ["N", 0.9972, 0.3284, 0.569], ["Ga", 0.1673, 0.6677, 0.5292], ["Ga", 0.3339, 0.0029, 0.5301], ["Ga", 0.1652, 0.1678, 0.53], ["Ga", 0.3334, 0.5002, 0.5297], ["Ga", 0.4988, 0.8307, 0.53], ["Ga", 0.4999, 0.3342, 0.53], ["Ga", 0.667, 0.6674, 0.5298], ["Ga", 0.8325, 0.9994, 0.5293], ["Ga", 0.6653, 0.1644, 0.53], ["Ga", 0.8354, 0.4998, 0.5303], ["Ga", 0.9991, 0.8339, 0.5292], ["Ga", 0.0007, 0.3328, 0.5293], ["N", 0.0, 0.5, 0.5163], ["N", 0.1667, 0.8333, 0.5163], ["N", 0.0, 0.0, 0.5163], ["N", 0.1667, 0.3333, 0.5163], ["N", 0.3333, 0.6667, 0.5163], ["N", 0.3333, 0.1667, 0.5163], ["N", 0.5, 0.5, 0.5163], ["N", 0.6667, 0.8333, 0.5163], ["N", 0.5, 0.0, 0.5163], ["N", 0.6667, 0.3333, 0.5163], ["N", 0.8333, 0.6667, 0.5163], ["N", 0.8333, 0.1667, 0.5163], ["Ga", 0.0, 0.5, 0.4756], ["Ga", 0.1667, 0.8333, 0.4756], ["Ga", 0.0, 0.0, 0.4756], ["Ga", 0.1667, 0.3333, 0.4756], ["Ga", 0.3333, 0.6667, 0.4756], ["Ga", 0.3333, 0.1667, 0.4756], ["Ga", 0.5, 0.5, 0.4756], ["Ga", 0.6667, 0.8333, 0.4756], ["Ga", 0.5, 0.0, 0.4756], ["Ga", 0.6667, 0.3333, 0.4756], ["Ga", 0.8333, 0.6667, 0.4756], ["Ga", 0.8333, 0.1667, 0.4756], ["N", 0.1667, 0.6667, 0.4623], ["N", 0.3333, 1.0, 0.4623], ["N", 0.1667, 0.1667, 0.4623], ["N", 0.3333, 0.5, 0.4623], ["N", 0.5, 0.8333, 0.4623], ["N", 0.5, 0.3333, 0.4623], ["N", 0.6667, 0.6667, 0.4623], ["N", 0.8333, 1.0, 0.4623], ["N", 0.6667, 0.1667, 0.4623], ["N", 0.8333, 0.5, 0.4623], ["N", 0.0, 0.8333, 0.4623], ["N", 1.0, 0.3333, 0.4623], ["Ga", 0.1667, 0.6667, 0.4216], ["Ga", 0.3333, 1.0, 0.4216], ["Ga", 0.1667, 0.1667, 0.4216], ["Ga", 0.3333, 0.5, 0.4216], ["Ga", 0.5, 0.8333, 0.4216], ["Ga", 0.5, 0.3333, 0.4216], ["Ga", 0.6667, 0.6667, 0.4216], ["Ga", 0.8333, 1.0, 0.4216], ["Ga", 0.6667, 0.1667, 0.4216], ["Ga", 0.8333, 0.5, 0.4216], ["Ga", 0.0, 0.8333, 0.4216], ["Ga", 1.0, 0.3333, 0.4216], ["N", 0.0, 0.5, 0.4083], ["N", 0.1667, 0.8333, 0.4083], ["N", 0.0, 0.0, 0.4083], ["N", 0.1667, 0.3333, 0.4083], ["N", 0.3333, 0.6667, 0.4083], ["N", 0.3333, 0.1667, 0.4083], ["N", 0.5, 0.5, 0.4083], ["N", 0.6667, 0.8333, 0.4083], ["N", 0.5, 0.0, 0.4083], ["N", 0.6667, 0.3333, 0.4083], ["N", 0.8333, 0.6667, 0.4083], ["N", 0.8333, 0.1667, 0.4083], ["Ga", 0.0, 0.5, 0.3675], ["Ga", 0.1667, 0.8333, 0.3675], ["Ga", 0.0, 0.0, 0.3675], ["Ga", 0.1667, 0.3333, 0.3675], ["Ga", 0.3333, 0.6667, 0.3675], ["Ga", 0.3333, 0.1667, 0.3675], ["Ga", 0.5, 0.5, 0.3675], ["Ga", 0.6667, 0.8333, 0.3675], ["Ga", 0.5, 0.0, 0.3675], ["Ga", 0.6667, 0.3333, 0.3675], ["Ga", 0.8333, 0.6667, 0.3675], ["Ga", 0.8333, 0.1667, 0.3675], ["N", 0.1667, 0.6667, 0.3542], ["N", 0.3333, 1.0, 0.3542], ["N", 0.1667, 0.1667, 0.3542], ["N", 0.3333, 0.5, 0.3542], ["N", 0.5, 0.8333, 0.3542], ["N", 0.5, 0.3333, 0.3542], ["N", 0.6667, 0.6667, 0.3542], ["N", 0.8333, 1.0, 0.3542], ["N", 0.6667, 0.1667, 0.3542], ["N", 0.8333, 0.5, 0.3542], ["N", 0.0, 0.8333, 0.3542], ["N", 1.0, 0.3333, 0.3542], ["H", 0.3333, 1.0, 0.333], ["H", 0.1667, 0.1667, 0.333], ["H", 0.3333, 0.5, 0.333], ["H", 0.5, 0.8333, 0.333], ["H", 0.6667, 0.6667, 0.333], ["H", 0.6667, 0.1667, 0.333], ["H", 0.8333, 0.5, 0.333], ["H", 0.0, 0.8333, 0.333], ["H", 1.0, 0.3333, 0.333], ["Ga", 0.9968, 0.4963, 0.0004], ["Ga", 0.1755, 0.831, 0.0001], ["Ga", 0.0036, 0.9997, 0.9988], ["Ga", 0.168, 0.3289, 0.0007], ["Ga", 0.3289, 0.6622, 0.9985], ["Ga", 0.3395, 0.1666, 0.0044], ["Ga", 0.5032, 0.5015, 0.0018], ["Ga", 0.6693, 0.8351, 0.0006], ["Ga", 0.5002, 0.0033, 0.0001], ["Ga", 0.6646, 0.3315, 0.9995], ["Ga", 0.8346, 0.6711, 0.0003], ["Ga", 0.832, 0.1662, 0.9992], ["N", 0.1642, 0.6593, 0.0136], ["N", 0.3348, 0.9969, 0.0152], ["N", 0.1681, 0.1645, 0.0134], ["N", 0.3315, 0.4978, 0.0133], ["N", 0.4972, 0.8308, 0.0118], ["N", 0.505, 0.3375, 0.0149], ["N", 0.6681, 0.6697, 0.0142], ["N", 0.8391, 0.0028, 0.0131], ["N", 0.6688, 0.1684, 0.0141], ["N", 0.8314, 0.5017, 0.0127], ["N", 0.0083, 0.8357, 0.0123], ["N", 0.0018, 0.3302, 0.0126], ["Ga", 0.1665, 0.6655, 0.0539], ["Ga", 0.3337, 0.9986, 0.0549], ["Ga", 0.1659, 0.166, 0.0542], ["Ga", 0.3328, 0.5001, 0.0539], ["Ga", 0.4992, 0.8329, 0.0532], ["Ga", 0.502, 0.3348, 0.0548], ["Ga", 0.6671, 0.6674, 0.0543], ["Ga", 0.8345, 0.001, 0.0536], ["Ga", 0.667, 0.1671, 0.054], ["Ga", 0.8325, 0.5001, 0.0536], ["Ga", 0.0017, 0.8341, 0.0534], ["Ga", 0.9999, 0.3325, 0.0537], ["N", 0.0, 0.5, 0.0673], ["N", 0.1667, 0.8333, 0.0673], ["N", 0.0, 0.0, 0.0673], ["N", 0.1667, 0.3333, 0.0673], ["N", 0.3333, 0.6667, 0.0673], ["N", 0.3333, 0.1667, 0.0673], ["N", 0.5, 0.5, 0.0673], ["N", 0.6667, 0.8333, 0.0673], ["N", 0.5, 0.0, 0.0673], ["N", 0.6667, 0.3333, 0.0673], ["N", 0.8333, 0.6667, 0.0673], ["N", 0.8333, 0.1667, 0.0673], ["Ga", 0.0, 0.5, 0.1081], ["Ga", 0.1667, 0.8333, 0.1081], ["Ga", 0.0, 0.0, 0.1081], ["Ga", 0.1667, 0.3333, 0.1081], ["Ga", 0.3333, 0.6667, 0.1081], ["Ga", 0.3333, 0.1667, 0.1081], ["Ga", 0.5, 0.5, 0.1081], ["Ga", 0.6667, 0.8333, 0.1081], ["Ga", 0.5, 0.0, 0.1081], ["Ga", 0.6667, 0.3333, 0.1081], ["Ga", 0.8333, 0.6667, 0.1081], ["Ga", 0.8333, 0.1667, 0.1081], ["N", 0.1667, 0.6667, 0.1214], ["N", 0.3333, 1.0, 0.1214], ["N", 0.1667, 0.1667, 0.1214], ["N", 0.3333, 0.5, 0.1214], ["N", 0.5, 0.8333, 0.1214], ["N", 0.5, 0.3333, 0.1214], ["N", 0.6667, 0.6667, 0.1214], ["N", 0.8333, 1.0, 0.1214], ["N", 0.6667, 0.1667, 0.1214], ["N", 0.8333, 0.5, 0.1214], ["N", 0.0, 0.8333, 0.1214], ["N", 1.0, 0.3333, 0.1214], ["Ga", 0.1667, 0.6667, 0.1621], ["Ga", 0.3333, 1.0, 0.1621], ["Ga", 0.1667, 0.1667, 0.1621], ["Ga", 0.3333, 0.5, 0.1621], ["Ga", 0.5, 0.8333, 0.1621], ["Ga", 0.5, 0.3333, 0.1621], ["Ga", 0.6667, 0.6667, 0.1621], ["Ga", 0.8333, 1.0, 0.1621], ["Ga", 0.6667, 0.1667, 0.1621], ["Ga", 0.8333, 0.5, 0.1621], ["Ga", 0.0, 0.8333, 0.1621], ["Ga", 1.0, 0.3333, 0.1621], ["N", 0.0, 0.5, 0.1754], ["N", 0.1667, 0.8333, 0.1754], ["N", 0.0, 0.0, 0.1754], ["N", 0.1667, 0.3333, 0.1754], ["N", 0.3333, 0.6667, 0.1754], ["N", 0.3333, 0.1667, 0.1754], ["N", 0.5, 0.5, 0.1754], ["N", 0.6667, 0.8333, 0.1754], ["N", 0.5, 0.0, 0.1754], ["N", 0.6667, 0.3333, 0.1754], ["N", 0.8333, 0.6667, 0.1754], ["N", 0.8333, 0.1667, 0.1754], ["Ga", 0.0, 0.5, 0.2161], ["Ga", 0.1667, 0.8333, 0.2161], ["Ga", 0.0, 0.0, 0.2161], ["Ga", 0.1667, 0.3333, 0.2161], ["Ga", 0.3333, 0.6667, 0.2161], ["Ga", 0.3333, 0.1667, 0.2161], ["Ga", 0.5, 0.5, 0.2161], ["Ga", 0.6667, 0.8333, 0.2161], ["Ga", 0.5, 0.0, 0.2161], ["Ga", 0.6667, 0.3333, 0.2161], ["Ga", 0.8333, 0.6667, 0.2161], ["Ga", 0.8333, 0.1667, 0.2161], ["N", 0.1667, 0.6667, 0.2294], ["N", 0.3333, 1.0, 0.2294], ["N", 0.1667, 0.1667, 0.2294], ["N", 0.3333, 0.5, 0.2294], ["N", 0.5, 0.8333, 0.2294], ["N", 0.5, 0.3333, 0.2294], ["N", 0.6667, 0.6667, 0.2294], ["N", 0.8333, 1.0, 0.2294], ["N", 0.6667, 0.1667, 0.2294], ["N", 0.8333, 0.5, 0.2294], ["N", 0.0, 0.8333, 0.2294], ["N", 1.0, 0.3333, 0.2294], ["H", 0.3333, 1.0, 0.2506], ["H", 0.1667, 0.1667, 0.2506], ["H", 0.3333, 0.5, 0.2506], ["H", 0.5, 0.8333, 0.2506], ["H", 0.6667, 0.6667, 0.2506], ["H", 0.6667, 0.1667, 0.2506], ["H", 0.8333, 0.5, 0.2506], ["H", 0.0, 0.8333, 0.2506], ["H", 1.0, 0.3333, 0.2506], ["Ta", 0.3065, 0.7954, 0.931], ["Ta", 0.7169, 0.3036, 0.7141], ["O", 0.3692, 0.4619, 0.913], ["Ta", 0.0718, 0.0943, 0.763], ["O", 0.8056, 0.4971, 0.7225], ["O", 0.4968, 0.5097, 0.964], ["O", 0.616, 0.065, 0.6517], ["O", 0.5223, 0.0339, 0.9627], ["O", 0.6583, 0.3039, 0.6203], ["O", 0.421, 0.3317, 0.7963], ["O", 0.8196, 0.0297, 0.6811], ["O", 0.2888, 0.276, 0.6161], ["O", 0.9434, 0.6466, 0.8685], ["O", 0.7563, 0.8264, 0.7217], ["O", 0.317, 0.667, 0.9002], ["O", 0.6707, 0.8706, 0.6219], ["Ge", 0.0067, 0.2509, 0.8906], ["O", 0.8544, 0.6743, 0.6211], ["O", 0.6922, 0.3746, 0.8083], ["O", 0.7668, 0.149, 0.8113], ["Ge", 0.7476, 0.9997, 0.7952], ["O", 0.1877, 0.5088, 0.7774], ["O", 0.1233, 0.7027, 0.9152], ["O", 0.2417, 0.8175, 0.9656], ["Ta", 0.8226, 0.3553, 0.9378], ["O", 0.3296, 0.5189, 0.8223], ["O", 0.0109, 0.0902, 0.7258], ["O", 0.6722, 0.6658, 0.9164], ["O", 0.576, 0.2729, 0.7487], ["O", 0.5042, 0.8471, 0.9281], ["Ta", 0.8106, 0.5164, 0.8436], ["O", 0.6813, 0.7259, 0.7701], ["Ta", 0.3204, 0.4317, 0.7899], ["O", 0.1439, 0.8603, 0.6209], ["O", 0.0159, 0.9344, 0.7841], ["Ge", 0.1223, 0.8671, 0.6896], ["O", 0.7971, 0.8984, 0.8138], ["O", 0.529, 0.1784, 0.699], ["O", 0.787, 0.9697, 0.9163], ["O", 0.375, 0.9868, 0.7411], ["O", 0.2569, 0.7695, 0.7909], ["Ge", 0.3034, 0.9046, 0.64], ["O", 0.5683, 0.8959, 0.7868], ["O", 0.2819, 0.1469, 0.9215], ["O", 0.1565, 0.387, 0.8746], ["O", 0.5325, 0.3337, 0.9146], ["O", 0.8321, 0.5126, 0.9183], ["O", 0.4831, 0.5647, 0.8683], ["Ge", 0.1494, 0.1541, 0.9382], ["O", 0.3098, 0.429, 0.6673], ["O", 0.8341, 0.7235, 0.9642], ["O", 0.216, 0.449, 0.7201], ["O", 0.8627, 0.1748, 0.6202], ["O", 0.6127, 0.9271, 0.7337], ["O", 0.9512, 0.8205, 0.9119], ["Ta", 0.4611, 0.1592, 0.9361], ["O", 0.0546, 0.1509, 0.9093], ["O", 0.1657, 0.5043, 0.6078], ["Ta", 0.5706, 0.7349, 0.7397], ["Ta", 0.4103, 0.9011, 0.7717], ["Ta", 0.5581, 0.4994, 0.8978], ["O", 0.9589, 0.4627, 0.9633], ["O", 0.2323, 0.8184, 0.672], ["Ta", 0.5416, 0.2648, 0.7876], ["O", 0.2526, 0.1275, 0.7546], ["O", 0.8213, 0.3542, 0.8528], ["O", 0.5026, 0.6194, 0.708], ["O", 0.9667, 0.98, 0.6214], ["O", 0.0172, 0.0164, 0.959], ["O", 0.4332, 0.5495, 0.7618], ["O", 0.659, 0.319, 0.9607], ["O", 0.391, 0.0846, 0.643], ["O", 0.7013, 0.8758, 0.9632], ["O", 0.9376, 0.3287, 0.9112], ["Ta", 0.3109, 0.5629, 0.8711], ["O", 0.0478, 0.7985, 0.7215], ["Ge", 0.3483, 0.4882, 0.9478], ["O", 0.4637, 0.0716, 0.7937], ["O", 0.3756, 0.7351, 0.7439], ["Ge", 0.9748, 0.8359, 0.6332], ["Ge", 0.8866, 0.2599, 0.8362], ["O", 0.9853, 0.5872, 0.8173], ["Ta", 0.1453, 0.5818, 0.8136], ["O", 0.3065, 0.6162, 0.9591], ["Ge", 0.2184, 0.5715, 0.7431], ["Ta", 0.5822, 0.2308, 0.6538], ["Ta", 0.8111, 0.0187, 0.7205], ["Ge", 0.9637, 0.6721, 0.9044], ["O", 0.237, 0.655, 0.8472], ["O", 0.3881, 0.3243, 0.7155], ["O", 0.9826, 0.8415, 0.6693], ["Ta", 0.3698, 0.1456, 0.7231], ["O", 0.044, 0.3839, 0.8213], ["O", 0.3733, 0.1671, 0.968], ["O", 0.2323, 0.0448, 0.697], ["O", 0.7979, 0.2007, 0.724], ["O", 0.8137, 0.1726, 0.9609], ["O", 0.6596, 0.4761, 0.8674], ["Ge", 0.9529, 0.6365, 0.7377], ["Ta", 0.6666, 0.0125, 0.9372], ["O", 0.3852, 0.8548, 0.6157], ["O", 0.7776, 0.6453, 0.8214], ["Ta", 0.8169, 0.8284, 0.9357], ["O", 0.3659, 0.9764, 0.9177], ["O", 0.1451, 0.2572, 0.784], ["Ta", 0.8338, 0.768, 0.7924], ["O", 0.8979, 0.6673, 0.7688], ["O", 0.0659, 0.5707, 0.7358], ["O", 0.7558, 0.3301, 0.6762], ["O", 0.5071, 0.5454, 0.6207], ["O", 0.9068, 0.1587, 0.8617], ["Ge", 0.4029, 0.4004, 0.6407], ["O", 0.5064, 0.3501, 0.6598], ["Ta", 0.7573, 0.0284, 0.6435], ["O", 0.8565, 0.0503, 0.7652], ["O", 0.199, 0.3173, 0.9596], ["O", 0.6545, 0.1658, 0.9196], ["Ge", 0.3568, 0.4525, 0.7021]]}, "definitions": "The barrier for holes is the channel's valence edge less the insulator's, and that for electrons is the insulator's conduction edge less the channel's. By our own rule, the glass's valence edge passes over one filled level for every 20 anions, which in oxides usually puts it 0.2 to 0.7 eV under the highest, and with nitrogen can put it further. Its conduction edge passes over up to as many empty levels that are spread over fewer than ten atoms.", "run_times": ["r²SCAN and HSE06 on the channel's crystal (4 atoms): 11 s on 16 vCPUs (Intel Xeon).", "melt, quench and vibrations of the glass with PET-MAD, 6 runs (99 atoms): 1,919 to 2,270 s each on 4 vCPUs (AMD EPYC).", "r²SCAN relaxation of the glass in the DFT code, 6 runs (99 atoms): 188 to 647 s each on 16 vCPUs (AMD EPYC, Intel Xeon).", "levels of the glass in the DFT code, once with HSE06 and twice with dielectric-dependent PBE0, 6 runs (99 atoms): 262 to 554 s each on 16 vCPUs (AMD EPYC, Intel Xeon).", "melt and quench of the insulator on the channel with PET-MAD, 10 runs (286 atoms): 728 to 1,750 s each on 16 vCPUs (AMD EPYC, Intel Xeon).", "r²SCAN relaxation of the stack in the DFT code, 10 runs (376 atoms): 427 to 840 s each on 16 vCPUs (AMD EPYC, Intel Xeon)."]}